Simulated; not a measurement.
{"fragment": "AlClI3", "formula": "AlClI3", "face": "Al₃Ta(110)", "about": "Part of a network of reactions for the thermal atomic layer deposition of Al3Ta on itself. The slab was cut from the crystal at rev-vdW-DF2's lattice (a = 3.846, c = 8.550 Å), and is 8.1 Å thick, with its lowest 57% of atoms held and Al outermost. In rev-vdW-DF2 it had the lowest surface energy of 23 endings of 9 low-index faces that aren't polar, each in its smallest cell, at chemical potentials midway between those of the film's equilibria with its two neighbouring solids. In rev-vdW-DF2's tests of this slab with Cl, CO and an adatom, a finer k-mesh than the energies' moved an energy of adsorption by up to 0.01 eV (0.7%), a wider cell (where the site was the same) by 0.01 eV (0.6%), and more held layers by 0.04 eV (2.3%), where the percentages are of those energies' mean size.", "method": "Plane-wave PAW DFT. rev-vdW-DF2 made the structures and vibrations, from starts that learned potentials proposed, and r²SCAN+rVV10, optB88-vdW and RPBE are single points on those structures. optB88-vdW is close kin to rev-vdW-DF2, so their agreement shows little, and RPBE has no dispersion, so it binds large fragments too weakly. A star marks what is adsorbed. Each fragment is alone in its cell on a clean face, where a film that grows is crowded and rough. Energies are electronic, with no zero-point energy unless they say so. The slab is Al66Ta18, with its lowest 48 atoms held, in a cell of 1.40 nm² by 27.5 Å, with a dipole correction. Its k-mesh is 2×2 shifted for structures and 3×3 for energies, which are extrapolated from a Gaussian smearing of 0.2 eV. Each energy had a search for lower electronic states. rev-vdW-DF2's also tested for a magnet, and the other methods have spin only where it found one. Free molecules and solids were relaxed in rev-vdW-DF2 too, in cells and meshes of their own, and each method has one cutoff for them and the slab. Atoms count as bonded within 1.22 times the sum of their covalent radii plus 0.1 Å, and hollows of different stacking aren't told apart. Wavenumbers are with the slab held still, so by the reduced mass the stretch of a bond to one of its atoms is too low, by up to about half where that atom is much the lighter.", "search": "The learned potential PET-MAD relaxed 112 starts, which were made by docking it at random sites. It then tried 96 changes to the lowest. Another learned potential relaxed 144 more starts. DFT relaxed 6 of the proposed structures.", "known_errors": ["Against 9 binding energies of H, O and small molecules on Ru, Rh and Ir, derived from measurements, the mean absolute error was 0.33 eV (29% of the mean size) in rev-vdW-DF2, 0.49 (43%) in r²SCAN+rVV10, 0.33 (29%) in optB88-vdW and 0.29 (25%) in RPBE. In rev-vdW-DF2, all of them were too strong. RPBE's error is mostly that of NH₃ and two alkanes, which it binds too weakly or not at all. In rev-vdW-DF2, 7 differences between them of over 0.2 eV (0.61 on average) were 25% off, and 100% had the right sign. So rev-vdW-DF2 missed our pass mark (0.2 eV and 25%, with differences under 50% off and 85% right in sign). Trends between faces are barely tested. No measured case had a halogen, a precursor or a large ligand, or was on Mo or a compound.", "In all 26 whole reactions that were checked against tabulated enthalpies (of metal halides, carbonyls and RuO₄), all four methods put the way from the gaseous precursor to the film too far uphill, by a mean 1.6 to 1.9 eV a molecule (47% to 57% of the mean size). Their spread doesn't show this error, and how it's shared among the steps is unknown.", "A random 75 early fragments were searched again, about three times as hard and from another seed. In rev-vdW-DF2 that found a state over 0.1 eV lower (3% of a mean formation energy) in 6 of them, by at most 0.8 eV. The larger ones among them had had about 50 to 65 starts on PET-MAD, where later ones have 112."], "first_starts_that_became_something_else_on_PET-MAD": {"AlClI2* + I*": 49, "AlClI* + 2 I*": 29, "AlI3* + Cl*": 7, "AlI* + Cl* + 2 I*": 2}, "formation_energy_eV": {"reaction": "Al(solid) + HCl(g) + 3 HI(g) → AlClI3* + 2 H2(g)", "rev-vdW-DF2": -6.42, "r²SCAN+rVV10": -6.58, "optB88-vdW": -6.68, "RPBE": -4.82, "range": "1.86 eV, 30% of their mean size (0.26 eV without RPBE)", "signs": "agree"}, "in_rev-vdW-DF2": {"bonded": "Al to 4 Al and 1 Ta; I to 2 Al (×2)", "bonds_to_the_slab_Å": {"Al1–Ta(s)": [2.72], "Al1–Al(s)": [2.99, 2.99, 3.03, 3.03], "I3–Al(s)": [2.85, 2.88], "I5–Al(s)": [2.86, 2.87]}, "own_bonds_Å": {"Al1–Cl2": 2.18, "Al1–I4": 2.63}, "bader_charge_e": -1.57, "bader_charges_e": {"Al1": 1.27, "Cl2": -0.83, "I3": -0.67, "I4": -0.68, "I5": -0.67}, "work_function_eV": {"clean": 4.01, "with_it": 4.82}, "d_band_centre_of_the_bonded_atoms_when_clean_eV": 0.47, "largest_move_of_a_slab_atom_Å": 0.13, "wavenumbers_cm-1": "20 29 32 50 56 65 68 89 93 98 118 144 165 287 434", "poses_and_their_eV_above_it_on_the_structures_mesh": [["Al to 4 Al and 1 Ta; I to 2 Al (×2)", 0.0], ["I to 1 Al (×3)", 0.37], ["Cl to 1 Al; I to 1 Al (×2)", 0.43], ["Cl to 1 Al; I to 1 Al", 0.49]], "structure_Å": "Al1 0.00 0.00 1.56; Cl2 1.78 0.03 2.82; I3 0.06 -3.16 2.40; I4 -2.25 0.02 2.93; I5 0.05 3.21 2.39; Ta(s) 0.03 0.00 -1.16; Al(s) 1.44 -2.22 0.09; Al(s) -1.36 2.22 0.10; Al(s) -1.36 -2.21 0.09; Al(s) 1.44 2.22 0.09"}, "notes_on_the_results": {"doubts": ["It is 0.37 eV higher in rev-vdW-DF2 in the lowest pose found with no bond past the usual limit."]}, "run_times": ["a search for a fragment's poses with the learned potential PET-MAD (89 atoms): 529 s on 16 vCPUs (AMD EPYC).", "relaxations with a learned potential, and not DFT (89 atoms): 27 s on one shared H100.", "rev-vdW-DF2 relaxation of a slab, 7 runs (84 to 89 atoms): 35 to 686 s each on 16 vCPUs (AMD EPYC, Intel Xeon).", "rev-vdW-DF2 single point on a slab, with a search for lower electronic states, 3 runs (84 to 89 atoms): 17 to 381 s each on 16 vCPUs (AMD EPYC, Intel Xeon).", "r²SCAN+rVV10 single point on a slab, with a search for lower electronic states, 2 runs (84 to 89 atoms): 101 to 131 s each on 16 vCPUs (AMD EPYC).", "optB88-vdW single point on a slab, with a search for lower electronic states, 2 runs (84 to 89 atoms): 38 to 98 s each on 16 vCPUs (AMD EPYC, Intel Xeon).", "RPBE single point on a slab, with a search for lower electronic states, 2 runs (84 to 89 atoms): 43 to 93 s each on 16 vCPUs (AMD EPYC, Intel Xeon).", "rev-vdW-DF2 force constants of an adsorbate by finite differences in the DFT code (89 atoms): 923 s on 16 vCPUs (Intel Xeon)."]}